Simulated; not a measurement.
{"material": "amorphous SiO₂/largely crystalline HfO₂ with an oxide layer of 75% Pb and 25% Sr", "family": "dipole layers between amorphous silica and largely crystalline hafnia", "design": {"dopant": "Pb", "codopant": "Sr", "share": 25}, "added_cations_1e14_per_cm2": {"Pb": 5.44, "Sr": 1.81}, "method": "Learned potentials made this structure. NEP89 quenched the two films, and PET-MAD relaxed them, and then, with every mass set to 25 u, melted the middle of the stack at 5000 K, held it at 3200 K for 4.5 ps, cooled it to 1400 K in 9 ps and then to 100 K, and relaxed it. r²SCAN at 500 eV (PAW, Γ point, dipole correction) then relaxed it for up to 12 steps, towards 0.12 eV/Å. Atoms tagged 0 stayed where the potentials put them, and those tagged 2 moved as one body. The undoped stacks' and crystalline oxides' values were calculated beforehand in the DFT code, with the same PAW files. A threshold shift is the vacuum step of a blank, which is the same stack with a layer of HfO₂, less this stack's.", "check_against_measurements": "This method missed its check: for six elements, differences between mean shifts were 0.32 V off, where 0.25 was allowed and predicting no change gives 0.44. That supports a large change's direction, and not its size. The other quantities are unchecked. No measured shift was compared for Pb. Measured with Sr alone, in other stacks: the most negative of five caps of unknown dose (Kirsch et al., Applied Physics Letters, 2008), whose shifts were 0.25 to 0.6 V in size (Sivasubramani et al., VLSI Symposium 2007).", "limits": "There is no silicon channel, gate metal or fixed charge, and the layer was put at the interface by hand. The potentials have no explicit long-range electrostatics. PET-MAD's energies favour large dipoles more than r²SCAN's do, so it probably exaggerates differences between layers. The slab's free faces can set its gap. The melt's height is fixed by an assumed volume for each oxide, which the added thickness mostly repeats.", "note": "This is one small glass. Its step scatters from glass to glass by 0.6 to 1.2 V, depending on the layer, so only the mean of many is a prediction. A state's shares are as the DFT code divides it among the atoms, and another division would give other shares.", "zero_of_the_shifts": "The blank only adds HfO₂ to HfO₂, which should shift nothing, yet its vacuum step lies 0.26 ± 0.05 V from that of the stack with no layer, for an unknown cause. So the zero of these shifts is unsure by about that much, and those from the blank were mostly more negative than the measured ones.", "threshold_shift_of_all_cells_V": {"mean": -1.01, "standard_error": 0.082, "cells": 128, "mean_from_the_stack_with_no_layer": -0.745}, "r2SCAN": {"vacuum_step_hafnia_less_silica_eV": 0.693, "slab_gap_eV": 3.145, "highest_filled_state_shares": {"O": 0.86, "Si": 0.0, "Hf": 0.04, "Pb": 0.1, "Sr": 0.0}, "lowest_empty_state_shares": {"O": 0.35, "Si": 0.03, "Hf": 0.03, "Pb": 0.59, "Sr": 0.01}, "threshold_shift_V": -1.983, "largest_force_left_eV_per_angstrom": 0.079, "dopants": {"Pb": {"effective_coordination_number": 3.2, "oxygen_bond_angstrom": 2.314, "share_of_its_oxygens_on_Si": 0.24, "share_of_its_oxygens_on_Hf": 0.76}, "Sr": {"effective_coordination_number": 4.82, "oxygen_bond_angstrom": 2.487, "share_of_its_oxygens_on_Si": 0.64, "share_of_its_oxygens_on_Hf": 0.36}}, "Si_O_Si_bridges": 45, "oxygens_on_one_Si": 6, "O_O_bonds": 0}, "structure_from_the_learned_potentials": {"cell_angstrom": [10.5, 10.5, 30.0], "elements": "O Si O Si O O O Si Si Si Si O O O O O O O Si O O O O O O O O Si Si O O O Si Si Si Si O O O O O Si O Si Si O O Si O O O Si Si Si O O Si O O O O O O O O O O Si Si O O Si O O O Hf Hf O O O O Hf Hf O O Hf O O O Hf Hf O Hf O O O O O O Hf Hf Hf O Hf Hf O O O O O O O O O Hf Hf Hf O O O O Hf Hf O O O Hf O O Hf O Hf Hf O Hf O O O O Hf O O O O O O O O Pb O Pb Sr O Pb O Pb Sr O Pb Pb", "tags": "0001110010001000011100110010001011000011000011100001111111001111101111101221112211222212211111211122221112111111111222212222221111212121221222221111111111111111", "positions_angstrom": [[5.39, 8.342, 6.02], [2.246, 3.444, 6.103], [2.34, 6.485, 8.088], [1.875, 8.701, 11.997], [9.067, 5.093, 10.813], [3.965, 9.679, 14.797], [1.194, 2.421, 5.386], [0.856, 8.887, 6.602], [8.176, 3.934, 10.106], [4.861, 2.137, 6.718], [2.404, 6.354, 6.458], [0.125, 1.775, 7.711], [8.829, 2.403, 10.164], [1.341, 10.381, 6.164], [5.27, 7.155, 8.335], [6.27, 3.005, 6.73], [5.158, 4.375, 8.578], [3.026, 3.736, 10.079], [10.04, 1.387, 10.662], [4.506, 7.502, 13.335], [3.773, 2.955, 5.811], [7.704, 4.504, 8.614], [1.991, 0.547, 17.037], [2.945, 5.7, 14.628], [3.962, 6.274, 6.09], [1.108, 8.76, 8.199], [2.116, 8.325, 10.409], [6.443, 4.4, 7.583], [5.823, 9.786, 6.633], [7.312, 9.922, 6.044], [7.152, 10.478, 10.666], [1.628, 7.661, 5.864], [3.242, 6.449, 13.258], [6.033, 2.939, 11.976], [0.986, 2.712, 8.691], [5.941, 8.342, 9.191], [6.418, 5.698, 6.591], [5.719, 9.681, 8.262], [1.932, 7.378, 12.905], [8.482, 10.102, 13.002], [4.353, 1.982, 8.269], [0.433, 1.247, 6.208], [5.031, 0.62, 6.16], [8.786, 10.09, 6.597], [10.054, 0.124, 13.166], [5.089, 8.579, 10.476], [3.213, 9.62, 12.313], [1.553, 7.498, 9.101], [9.752, 8.802, 6.334], [9.444, 0.815, 5.745], [1.853, 4.984, 5.768], [2.605, 4.148, 11.66], [0.101, 5.158, 10.365], [4.429, 9.136, 13.364], [10.184, 1.487, 12.263], [2.683, 2.947, 12.67], [7.106, 0.089, 12.304], [5.066, 2.386, 10.698], [0.121, 3.906, 9.338], [8.699, 10.322, 8.212], [7.602, 8.319, 9.404], [5.387, 3.663, 13.232], [3.53, 5.445, 12.022], [0.354, 6.6, 9.691], [1.045, 1.685, 9.991], [2.088, 3.343, 7.702], [9.654, 10.312, 10.394], [8.278, 9.799, 9.672], [4.409, 3.214, 9.421], [6.924, 3.957, 11.113], [6.832, 1.658, 12.561], [5.295, 6.881, 6.733], [5.843, 9.788, 12.92], [7.778, 0.48, 24.61], [7.45, 9.23, 22.797], [4.801, 5.689, 20.428], [7.38, 0.43, 19.144], [0.8, 9.158, 18.92], [10.219, 0.485, 24.559], [4.922, 9.236, 22.6], [6.081, 9.136, 19.08], [2.048, 4.151, 19.158], [1.088, 3.98, 23.085], [2.527, 3.979, 24.612], [4.969, 7.485, 24.559], [8.924, 5.73, 24.185], [0.83, 4.001, 20.924], [7.778, 3.98, 24.614], [2.201, 2.23, 22.798], [10.0, 2.128, 20.34], [7.414, 7.466, 19.482], [1.155, 2.267, 18.968], [3.518, 5.725, 16.604], [6.139, 5.895, 18.983], [2.528, 0.479, 24.612], [8.792, 0.495, 20.732], [6.086, 0.428, 20.959], [9.166, 1.423, 18.435], [7.45, 2.231, 22.798], [3.673, 5.729, 24.187], [3.674, 9.228, 24.185], [6.338, 3.982, 23.087], [10.426, 0.388, 14.679], [9.933, 5.718, 20.429], [9.959, 9.198, 20.517], [2.2, 9.23, 22.797], [3.643, 0.754, 20.232], [3.582, 7.46, 20.618], [2.401, 7.43, 17.052], [0.83, 7.511, 20.906], [8.931, 3.838, 20.112], [6.057, 4.041, 21.014], [8.745, 6.129, 18.79], [3.662, 3.786, 20.273], [5.036, 2.284, 20.526], [1.087, 0.48, 23.086], [8.924, 2.231, 24.187], [10.219, 3.985, 24.556], [10.173, 2.237, 22.601], [6.046, 7.471, 21.017], [7.779, 7.48, 24.611], [1.088, 7.48, 23.084], [8.924, 9.23, 24.186], [2.528, 7.479, 24.61], [10.172, 9.239, 22.6], [10.172, 5.739, 22.6], [4.671, 9.261, 20.486], [5.163, 6.859, 16.26], [6.25, 2.121, 18.966], [2.144, 7.495, 19.138], [2.2, 5.729, 22.797], [2.03, 0.301, 19.077], [6.338, 7.48, 23.086], [0.864, 0.415, 20.859], [6.337, 0.48, 23.085], [0.885, 5.792, 19.012], [7.451, 5.729, 22.799], [10.219, 7.485, 24.556], [3.444, 5.76, 18.755], [3.673, 2.229, 24.187], [4.923, 2.236, 22.603], [4.968, 3.984, 24.558], [4.969, 0.482, 24.558], [4.922, 5.739, 22.602], [3.378, 9.226, 18.832], [8.788, 7.471, 20.944], [7.124, 0.037, 17.095], [0.569, 9.501, 12.474], [1.76, 9.208, 15.622], [1.114, 4.804, 11.541], [7.544, 4.121, 18.326], [5.069, 9.179, 16.875], [2.276, 3.994, 17.123], [3.862, 2.694, 14.598], [4.885, 4.221, 15.981], [6.317, 5.471, 14.986], [4.012, 0.05, 10.138], [8.602, 9.098, 18.948], [0.706, 2.351, 16.563], [9.157, 9.992, 16.802]]}, "structure_after_r2SCAN": {"cell_angstrom": [10.5, 10.5, 30.0], "elements": "O Si O Si O O O Si Si Si Si O O O O O O O Si O O O O O O O O Si Si O O O Si Si Si Si O O O O O Si O Si Si O O Si O O O Si Si Si O O Si O O O O O O O O O O Si Si O O Si O O O Hf Hf O O O O Hf Hf O O Hf O O O Hf Hf O Hf O O O O O O Hf Hf Hf O Hf Hf O O O O O O O O O Hf Hf Hf O O O O Hf Hf O O O Hf O O Hf O Hf Hf O Hf O O O O Hf O O O O O O O O Pb O Pb Sr O Pb O Pb Sr O Pb Pb", "tags": "0001110010001000011100110010001011000011000011100001111111001111101111101221112211222212211111211122221112111111111222212222221111212121221222221111111111111111", "positions_angstrom": [[5.39, 8.342, 6.02], [2.246, 3.444, 6.103], [2.34, 6.485, 8.088], [1.944, 8.576, 12.026], [9.097, 5.074, 10.82], [4.125, 9.454, 14.859], [1.194, 2.421, 5.386], [0.856, 8.887, 6.602], [8.218, 3.909, 10.1], [4.861, 2.137, 6.718], [2.404, 6.354, 6.458], [0.125, 1.775, 7.711], [8.88, 2.372, 10.177], [1.341, 10.381, 6.164], [5.27, 7.155, 8.335], [6.27, 3.005, 6.73], [5.158, 4.375, 8.578], [3.027, 3.666, 10.06], [10.079, 1.328, 10.664], [4.636, 7.384, 13.259], [3.773, 2.955, 5.811], [7.704, 4.504, 8.614], [2.276, 0.175, 17.068], [3.172, 5.532, 14.607], [3.962, 6.274, 6.09], [1.108, 8.76, 8.199], [2.17, 8.284, 10.406], [6.443, 4.4, 7.583], [5.823, 9.786, 6.633], [7.312, 9.922, 6.044], [7.194, 10.452, 10.659], [1.628, 7.661, 5.864], [3.39, 6.315, 13.242], [6.089, 2.898, 11.971], [0.986, 2.712, 8.691], [5.941, 8.342, 9.191], [6.418, 5.698, 6.591], [5.719, 9.681, 8.262], [2.055, 7.233, 12.899], [8.54, 10.027, 12.971], [4.353, 1.982, 8.269], [0.433, 1.247, 6.208], [5.031, 0.62, 6.16], [8.786, 10.09, 6.597], [10.136, -0.01, 13.163], [5.098, 8.572, 10.478], [3.262, 9.509, 12.382], [1.553, 7.498, 9.101], [9.752, 8.802, 6.334], [9.444, 0.815, 5.745], [1.853, 4.984, 5.768], [2.642, 4.051, 11.663], [0.138, 5.137, 10.394], [4.524, 9.008, 13.384], [10.266, 1.364, 12.257], [2.752, 2.819, 12.625], [7.163, 0.041, 12.303], [5.119, 2.368, 10.678], [0.121, 3.906, 9.338], [8.699, 10.322, 8.212], [7.607, 8.302, 9.374], [5.439, 3.603, 13.224], [3.602, 5.33, 11.972], [0.381, 6.584, 9.72], [1.065, 1.665, 9.968], [2.088, 3.343, 7.702], [9.698, 10.254, 10.359], [8.302, 9.768, 9.668], [4.431, 3.197, 9.425], [6.969, 3.915, 11.1], [6.895, 1.613, 12.542], [5.295, 6.881, 6.733], [5.883, 9.751, 12.891], [8.066, 0.087, 24.634], [7.738, 8.837, 22.82], [5.106, 5.304, 20.444], [7.653, 0.044, 19.2], [1.089, 8.798, 18.958], [10.507, 0.092, 24.583], [5.21, 8.843, 22.624], [6.366, 8.755, 19.102], [2.34, 3.784, 19.161], [1.376, 3.587, 23.109], [2.815, 3.586, 24.636], [5.256, 7.092, 24.582], [9.212, 5.337, 24.209], [1.132, 3.612, 20.925], [8.066, 3.587, 24.638], [2.489, 1.837, 22.822], [10.301, 1.751, 20.378], [7.712, 7.082, 19.503], [1.461, 1.9, 18.973], [3.739, 5.451, 16.628], [6.433, 5.508, 18.986], [2.816, 0.086, 24.635], [9.079, 0.112, 20.758], [6.375, 0.04, 20.979], [9.472, 1.047, 18.463], [7.738, 1.838, 22.822], [3.961, 5.336, 24.21], [3.962, 8.835, 24.209], [6.626, 3.588, 23.111], [10.545, 0.202, 14.66], [10.222, 5.329, 20.457], [10.244, 8.816, 20.547], [2.488, 8.837, 22.821], [3.946, 0.388, 20.241], [3.869, 7.07, 20.656], [2.623, 7.127, 17.071], [1.119, 7.133, 20.926], [9.212, 3.444, 20.155], [6.344, 3.66, 21.029], [9.04, 5.731, 18.825], [3.97, 3.407, 20.23], [5.327, 1.908, 20.559], [1.375, 0.087, 23.11], [9.212, 1.838, 24.211], [10.507, 3.592, 24.58], [10.461, 1.844, 22.625], [6.338, 7.079, 21.027], [8.067, 7.087, 24.635], [1.376, 7.087, 23.107], [9.211, 8.837, 24.21], [2.816, 7.086, 24.634], [10.46, 8.846, 22.624], [10.46, 5.346, 22.624], [4.968, 8.866, 20.522], [5.383, 6.61, 16.256], [6.557, 1.742, 18.998], [2.419, 7.132, 19.203], [2.488, 5.336, 22.821], [2.323, -0.068, 19.12], [6.626, 7.087, 23.11], [1.158, 0.046, 20.881], [6.625, 0.086, 23.109], [1.176, 5.42, 19.04], [7.739, 5.336, 22.823], [10.507, 7.092, 24.58], [3.725, 5.421, 18.749], [3.961, 1.836, 24.211], [5.211, 1.843, 22.627], [5.256, 3.591, 24.582], [5.257, 0.089, 24.582], [5.21, 5.346, 22.626], [3.661, 8.848, 18.885], [9.075, 7.085, 20.969], [7.397, -0.313, 17.136], [0.602, 9.347, 12.42], [1.936, 8.863, 15.695], [1.149, 4.726, 11.553], [7.842, 3.721, 18.353], [5.304, 8.931, 16.919], [2.527, 3.69, 17.102], [3.979, 2.552, 14.611], [5.09, 3.96, 15.992], [6.562, 5.216, 15.063], [4.004, 0.054, 10.264], [8.896, 8.713, 18.963], [0.949, 1.988, 16.628], [9.436, 9.69, 16.87]]}, "run_times": ["melt and quench of 2 cells with the learned potential PET-MAD, 64 runs (160 atoms): 2,044 to 4,398 s each on 4 vCPUs (AMD EPYC, Intel Xeon).", "r²SCAN relaxation, 128 runs (160 atoms): 132 to 1,260 s each on 16 vCPUs (AMD EPYC, Intel Xeon).", "HSE06 single point, 4 runs (160 atoms): 402 to 963 s each on 16 vCPUs (AMD EPYC, Intel Xeon)."]}